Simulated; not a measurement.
{"formula": "SrScO(AsO4)", "space_group": "C2/c", "property": "phonon spectrum", "method": {"name": "harmonic phonons by finite displacements in r²SCAN", "program": "The DFT code for the forces and phonopy 4.13 for the interpolation, with our own scripts for the force constants and sums", "known_error": "In our tests of r²SCAN on insulators without moments, the highest optical frequency at Γ, without any longitudinal shift, was typically 1.3% from the measured one (91 crystals) and the entropy at 298 K 1.2% (62), with nine in ten within about 6 and 4%, but one soft polar mode was 30% too low."}, "notes": ["The force constants are from frozen waves at 6 distinct wavevectors, on a superlattice that is at least 11 Å across.", "The LO–TO splitting is from Born charges and ε∞ found by perturbation theory with r²SCAN.", "The optical frequencies at Γ are without the shift of the longitudinal modes.", "The sums over the modes are given whether or not the crystal survives to each temperature, and leave out anharmonicity and thermal expansion.", "An instability between the calculated wavevectors could be missed, as could a weak one to a uniform strain.", "The Debye temperature is that of a Debye spectrum with the same mean frequency, and can lie far from the usual one, which rests on the sound waves.", "The dispersion's lines are in the reciprocal axes of the conventional cell, and run from Γ up to the wave that doubles the primitive cell. A point with * is interpolated, which is least sure for the lowest branches, and can make a real mode imaginary. At ζ = 0 the longitudinal modes have their shift for that direction.", "Wavevectors q are in the reciprocal axes of the conventional cell. After ≡ comes the shortest equivalent one.", "The remaining notes are on the crystal's structure and ground state.", "The gap in r²SCAN is typically 20 to 30% too narrow, by our tests."], "values": {"has_imaginary_modes": false, "highest_frequency_cm-1": 878, "optical_frequencies_at_gamma_cm-1": [61, 76, 88, 128, 138, 138, 141, 160, 180, 189, 190, 198, 200, 208, 229, 235, 238, 242, 255, 267, 268, 277, 317, 340, 364, 369, 386, 386, 413, 423, 436, 436, 441, 487, 518, 539, 701, 770, 783, 788, 797, 802, 823, 827, 859], "highest_longitudinal_frequency_at_gamma_cm-1": 875, "frequencies_at_zone_boundary_cm-1": {"q = (1, 0, 0) ≡ (0, 1, 0)": [26, 60, 69, 104, 110, 111, 124, 133, 143, 163, 165, 175, 190, 195, 199, 204, 209, 210, 223, 228, 236, 237, 273, 283, 291, 335, 343, 344, 382, 387, 398, 425, 432, 437, 443, 444, 496, 519, 555, 696, 795, 797, 799, 810, 820, 826, 835, 863], "q = (1/2, 1/2, 0)": [48, 73, 79, 94, 111, 118, 122, 135, 138, 150, 153, 167, 179, 185, 188, 205, 209, 209, 214, 236, 244, 263, 272, 279, 289, 339, 344, 355, 378, 394, 398, 420, 422, 438, 446, 460, 480, 518, 560, 710, 782, 785, 799, 807, 820, 825, 839, 868], "q = (1/2, 1/2, 1/2)": [52, 68, 104, 105, 107, 112, 123, 128, 140, 153, 162, 165, 176, 178, 198, 207, 216, 232, 239, 247, 252, 265, 267, 280, 290, 317, 346, 364, 382, 388, 390, 408, 418, 433, 436, 443, 496, 504, 660, 690, 783, 784, 796, 812, 816, 824, 840, 878], "q = (0, 0, 1/2)": [58, 58, 73, 73, 104, 104, 114, 114, 155, 155, 184, 184, 184, 184, 196, 196, 222, 222, 238, 238, 263, 263, 286, 286, 288, 288, 361, 361, 375, 375, 402, 402, 433, 433, 435, 435, 497, 497, 689, 689, 776, 776, 794, 794, 825, 825, 871, 871], "q = (1, 0, 1/2) ≡ (0, 1, 1/2)": [69, 69, 90, 90, 113, 113, 139, 139, 145, 145, 174, 174, 186, 186, 206, 206, 216, 216, 230, 230, 238, 238, 288, 288, 312, 312, 348, 348, 381, 381, 415, 415, 424, 424, 439, 439, 496, 496, 660, 660, 795, 795, 805, 805, 821, 821, 854, 854]}, "dispersion_cm-1": {"(ζ, 0, 0)": {"ζ = 0": [0, 0, 0, 61, 78, 88, 128, 138, 141, 148, 174, 180, 189, 190, 198, 200, 212, 229, 238, 239, 255, 267, 268, 277, 317, 329, 340, 364, 369, 386, 410, 413, 423, 436, 441, 470, 487, 518, 539, 701, 783, 788, 795, 797, 823, 827, 855, 859], "ζ = 1/2*": [53, 69, 78, 92, 93, 119, 134, 136, 145, 149, 163, 164, 174, 179, 188, 199, 207, 222, 233, 241, 257, 260, 267, 281, 286, 329, 341, 353, 379, 391, 405, 411, 419, 423, 452, 457, 499, 518, 549, 710, 785, 790, 797, 804, 822, 822, 853, 854], "ζ = 1": [26, 60, 69, 104, 110, 111, 124, 133, 143, 163, 165, 175, 190, 195, 199, 204, 209, 210, 223, 228, 236, 237, 273, 283, 291, 335, 343, 344, 382, 387, 398, 425, 432, 437, 443, 444, 496, 519, 555, 696, 795, 797, 799, 810, 820, 826, 835, 863]}, "(0, ζ, 0)": {"ζ = 0": [0, 0, 0, 61, 76, 88, 128, 138, 138, 141, 160, 180, 189, 190, 200, 200, 208, 235, 238, 242, 249, 255, 267, 268, 290, 340, 350, 369, 385, 386, 404, 413, 436, 436, 441, 454, 487, 518, 578, 701, 770, 783, 797, 802, 821, 827, 859, 867], "ζ = 1/2*": [20, 55, 66, 73, 94, 120, 129, 134, 141, 148, 163, 168, 174, 186, 191, 206, 206, 218, 228, 238, 246, 255, 273, 280, 286, 333, 347, 370, 375, 386, 402, 421, 427, 440, 451, 451, 482, 519, 569, 698, 779, 789, 802, 802, 819, 828, 850, 866], "ζ = 1": [26, 60, 69, 104, 110, 111, 124, 133, 143, 163, 165, 175, 190, 195, 199, 204, 209, 210, 223, 228, 236, 237, 273, 283, 291, 335, 343, 344, 382, 387, 398, 425, 432, 437, 443, 444, 496, 519, 555, 696, 795, 797, 799, 810, 820, 826, 835, 863]}, "(0, 0, ζ)": {"ζ = 0": [0, 0, 0, 61, 84, 88, 128, 138, 141, 145, 160, 180, 189, 191, 198, 200, 209, 229, 238, 242, 255, 262, 268, 276, 277, 317, 340, 364, 369, 386, 404, 413, 423, 436, 441, 441, 487, 539, 665, 701, 771, 783, 788, 797, 823, 827, 859, 875], "ζ = 1/4*": [32, 42, 66, 69, 89, 96, 119, 125, 149, 156, 167, 180, 182, 191, 194, 207, 222, 226, 235, 237, 251, 265, 267, 282, 283, 311, 351, 361, 369, 383, 395, 419, 424, 436, 437, 439, 489, 521, 673, 700, 772, 779, 791, 796, 824, 826, 864, 874], "ζ = 1/2": [58, 58, 73, 73, 104, 104, 114, 114, 155, 155, 184, 184, 184, 184, 196, 196, 222, 222, 238, 238, 263, 263, 286, 286, 288, 288, 361, 361, 375, 375, 402, 402, 433, 433, 435, 435, 497, 497, 689, 689, 776, 776, 794, 794, 825, 825, 871, 871]}}, "density_of_states": {"bin_width_cm-1": 50, "percent_of_modes": [1, 8, 11, 12, 11, 9, 4, 8, 10, 3, 2, 1, 1, 1, 1, 7, 7, 3]}, "mean_frequency_cm-1": 367, "mean_frequency_by_element_cm-1": {"Sr": 130, "Sc": 274, "As": 331, "O": 440}, "debye_temperature_of_the_mean_frequency_K": 704, "widest_gap_cm-1": 53, "branch_groups": [{"branches": 36, "range_cm-1": [0, 468], "kinetic_energy_percent": {"O": 55, "Sr": 17, "Sc": 15, "As": 13}}, {"branches": 4, "range_cm-1": [476, 717], "kinetic_energy_percent": {"O": 81, "Sc": 16}}, {"branches": 6, "range_cm-1": [770, 828], "kinetic_energy_percent": {"O": 86, "As": 13}}, {"branches": 2, "range_cm-1": [835, 878], "kinetic_energy_percent": {"O": 83, "As": 16}}], "zero_point_energy_meV_per_atom": 68.2, "vibrational_free_energy_meV_per_atom": {"50 K": 68, "100 K": 66, "200 K": 56, "298 K": 38, "600 K": -51, "1000 K": -225}, "vibrational_entropy_J_per_K_mol_atoms": {"50 K": 1.6, "100 K": 5.5, "200 K": 13.8, "298 K": 20.6, "600 K": 35.4, "1000 K": 47.4}, "isochoric_heat_capacity_J_per_K_mol_atoms": {"50 K": 3.3, "100 K": 8.6, "200 K": 15.3, "298 K": 18.8, "600 K": 22.9, "1000 K": 24.1}, "isochoric_specific_heat_at_298_K_J_per_g_K": 0.524, "mean_on_site_force_constant_N_per_m": {"Sr": 117, "Sc": 250, "As": 780, "O": 238}, "rms_displacement_along_one_axis_at_298_K_Å": {"Sr": 0.106, "Sc": 0.077, "As": 0.069, "O": 0.097}, "rms_displacement_along_one_axis_at_0_K_Å": {"Sr": 0.044, "Sc": 0.043, "As": 0.035, "O": 0.06}, "rms_displacement_by_axis_at_298_K_Å": {"Sr": {"a": 0.11, "b": 0.074, "c": 0.141}, "Sc": {"a": 0.08, "b": 0.077, "c": 0.07}, "As": {"a": 0.067, "b": 0.066, "c": 0.073}, "O": {"a": 0.102, "b": 0.09, "c": 0.099}}}, "structure": {"cell": {"a": 6.966, "b": 9.352, "c": 7.308, "beta": 112.55}, "sites": [["Sr", "4e", 0, 0.3272, 0.25], ["Sc", "4a", 0, 0, 0], ["As", "4e", 0, 0.6804, 0.25], ["O", "4e", 0, 0.0761, 0.25], ["O", "8f", 0.1046, 0.2159, 0.6214], ["O", "8f", 0.1743, 0.4285, 0.9176]], "relaxed_in": "r²SCAN", "starting_structure": "a calculated one from the Alexandria database"}, "ground_state": {"method": "r²SCAN", "program": "dft", "energy_above_hull_meV_per_atom": 30, "magnetic_order": "none"}, "notes_on_the_results": {"notes": ["The zone's boundary is listed only where a wave doubles the cell. The softest mode there has 52% of its kinetic energy on Sr and 38% on O. O moves furthest."]}, "run_times": {"this_property": ["r²SCAN single point, 31 runs (16 atoms, 4×4×4 k-mesh): 14 to 25 s each on 4 vCPUs (AMD EPYC), summing to 10 min.", "r²SCAN single point, 92 runs (32 atoms, 32 k-points): 7 to 20 s each on 16 vCPUs, summing to 22 min.", "r²SCAN DFPT permittivity and Born charges with their ground state (16 atoms, 45 k-points, further k-points of its own for the field's response): 16 s on 16 vCPUs (AMD EPYC).", "phonopy, phonon spectrum and thermal properties from given force constants (16 atoms): 15 s on 4 vCPUs (Intel Xeon).", "phonopy, phonon density of states from given force constants (16 atoms): 5 s on 4 vCPUs (Intel Xeon).", "phonopy, phonon dispersion from given force constants (16 atoms): 2 s on 4 vCPUs (Intel Xeon).", "Together these used 6.7 vCPU-hours."]}}